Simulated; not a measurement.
{"formula": "LaPd6Au6", "space_group": "Immm", "property": "Mössbauer parameters", "of": {"nucleus": "197Au"}, "method": {"name": "r²SCAN", "program": "dft", "known_error": "Those of linear gold(I) were 11 to 38% too small, and those of square-planar gold(III) up to 1.9 mm/s off, most of all where the measured one is near zero."}, "notes": ["Spin–orbit coupling is left out, which can move the gradients at and beside Au. In our tests it moved some heavy elements' by next to nothing, and Bi's in Bi₂Se₃ by over half."], "structure": {"cell": {"a": 5.437, "b": 9.188, "c": 9.292}, "sites": [["La", "2a", 0, 0, 0], ["Pd", "4h", 0, 0.27, 0.5], ["Pd", "8k", 0.25, 0.25, 0.25], ["Au", "4g", 0, 0.3392, 0], ["Au", "4i", 0, 0, 0.3471], ["Au", "4j", 0.5, 0, 0.2014]], "relaxed_in": "r²SCAN", "starting_structure": "a calculated one from the Alexandria database"}, "values": {"sites": {"Au1": {"isomer_shift_mm_per_s": null, "quadrupole_splitting_mm_per_s": 2.05, "Vzz_1e21_V_per_m2": 19.2, "asymmetry": 0.2, "Vzz_axis": "along b (along its bonds to Au and La)"}, "Au2": {"isomer_shift_mm_per_s": null, "quadrupole_splitting_mm_per_s": -1.71, "Vzz_1e21_V_per_m2": -15.6, "asymmetry": 0.46, "Vzz_axis": "along b"}, "Au3": {"isomer_shift_mm_per_s": null, "quadrupole_splitting_mm_per_s": -2.21, "Vzz_1e21_V_per_m2": -20.8, "asymmetry": 0.03, "Vzz_axis": "along b"}}}, "ground_state": {"method": "r²SCAN", "program": "dft", "energy_above_hull_meV_per_atom": 38, "magnetic_order": "none"}, "notes_on_the_results": {"notes": ["The parameters are for atoms at rest. Velocities are for the γ ray of 77.3 keV. The splitting has the sign of eQVzz, for the ground level's tabulated quadrupole moment Q of +547 mb (Stone, IAEA, INDC(NDS)-0833, 2021). A site's number counts its element's sites in the structure's order.", "At Au1 the isomer shift comes out as +0.98 mm/s.", "At Au2 the isomer shift comes out as +0.97 mm/s.", "At Au3 the isomer shift comes out as +2.21 mm/s.", "By Löwdin's projections in the DFT code, Au1's d orbitals hold 9.73 electrons, and dxy + dx²−y² − (dxz + dyz)/2 − dz² is +0.01, with z along the axis of Vzz; Au2's d orbitals hold 9.74 electrons, and dxy + dx²−y² − (dxz + dyz)/2 − dz² is +0.03, with z along the axis of Vzz; Au3's d orbitals hold 9.71 electrons, and dxy + dx²−y² − (dxz + dyz)/2 − dz² is +0.03, with z along the axis of Vzz. These counts move charge from anions to cations, so they compare only between sites with like neighbours, and to about 0.03 electron. A positive imbalance makes Vzz more positive, but uneven p orbitals, which aren't counted, often outweigh it.", "The isomer shift is against a source in Pt, from the density at the nucleus by a straight line that is fitted to the measured shifts of 12 sites. It misses those by nearly a fifth of their range, so the shift isn't given as a value."]}, "run_times": {"this_property": ["r²SCAN single point with electric field gradients (13 atoms, 864 k-points): 3.8 min on 4 vCPUs (Intel Xeon).", "r²SCAN single point with electric field gradients on a coarser k-mesh as a check (13 atoms, 384 k-points): 77 s on 4 vCPUs (Intel Xeon).", "r²SCAN single point (13 atoms, 384 k-points): 17 s on 16 vCPUs (AMD EPYC).", "Together these used 25 vCPU-minutes."]}}